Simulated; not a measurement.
{"formula": "Cu6Zn3As4S12", "space_group": "R3", "property": "point defect", "of": {"defect": "Zn vacancy"}, "method": {"name": "r²SCAN supercell at one k-point, searched from several starting structures in PBEsol, corrected for its size, and set against HSE06's band edges", "program": "VASP 6.6.1, with our DFT code for the band edges and the permittivity, and pydefect 0.10.1 for the correction", "known_error": "This sort of defect wasn't checked systematically, but donors' levels deeper than 0.1 eV were 0.4 eV from measured ones on average, and anion vacancies' 0.6 eV; formation energies were 0.5 eV off for Schottky and Frenkel pairs, nearly all in halides, and a like calculation of neutral oxygen vacancies was 0.8 eV off."}, "notes": ["Charges from +2 to −2 were calculated, in a supercell of 50 atoms whose images lie 9.9 Å apart. There, at one mean-value k-point, away from Γ, VASP relaxed 29 defect structures with PBEsol, and then, with r²SCAN, the best at each charge that the defect held. A relaxation stops, often at its first step in the second functional, once it is predicted to gain under 4 meV more in the first or 8 meV in the second, and that gain is counted. One that runs out of steps may have up to 50 meV left. The size correction (after Kumagai and Oba) uses a static permittivity of 12.1 to 12.3 by axis.", "At a charge of 0 or above, the vacancy's holes can bond the anions around it in many ways. So further starting structures brought those anions together, or moved one towards the empty site. The most promising new structures, if any, were also relaxed in r²SCAN, and count where it finds them clearly lower. A still lower one isn't ruled out.", "Only the nearest neighbours are listed, so longer bonds may be left out.", "The remaining notes are on the crystal's structure and ground state.", "r²SCAN puts Cu's and Ag's filled d levels too high, so such a compound's gap is typically 0.6 to 1.1 eV too narrow, and can close."], "caution": "Some of these results are doubtful; see the notes after them.", "values": {"host_band_gap_eV": 1.64, "stable_charges": [-1, -2], "further_charges_may_be_stable": true, "transition_levels": [{"charges": "-1/-2", "above_valence_band_eV": null, "below_conduction_band_eV": null}], "formation_energy_with_fermi_level_at_valence_band_top_eV": {"-1": null, "-2": 1.51}, "formation_energy_with_fermi_level_in_mid_gap_eV": -0.13, "growth_for_these_energies": {"favours_the_defect": "most", "chemical_potentials_from_elements_at_0_K_eV": {"Zn": -1.63}, "in_equilibrium_with": ["the phases into which the crystal would decompose, in its place", "elemental As", "solid As₄S₄ from the Materials Project", "solid ZnS from the Materials Project"]}}, "structure": {"cell": {"a": 13.43, "c": 9.141}, "sites": [["Cu", "9b", 0.037, 0.592, 0], ["Cu", "9b", 0.0526, 0.1674, 0.6776], ["Zn", "9b", 0.1067, 0.3584, 0.9963], ["As", "3a", 0, 0, 0.3121], ["As", "9b", 0.1629, 0.1168, 0.9969], ["S", "9b", 0.0311, 0.5977, 0.7501], ["S", "9b", 0.0453, 0.1694, 0.4274], ["S", "9b", 0.1052, 0.3551, 0.7393], ["S", "9b", 0.1921, 0.1317, 0.7541]], "relaxed_in": "r²SCAN", "starting_structure": "a calculated one from the Materials Cloud three-dimensional crystals database, as copied in the data set Massive Atomic Diversity"}, "ground_state": {"method": "r²SCAN", "program": "our DFT code", "energy_above_hull_meV_per_atom": 32, "magnetic_order": "none"}, "notes_on_the_results": {"notes": ["Aligned by the mean electrostatic potential, HSE06's valence-band top lies 0.55 eV below r²SCAN's, and its conduction-band bottom 0.16 eV above r²SCAN's, whose gap is 0.93 eV with the supercell's settings. Unless it is said below, a deep level stays put while those edges move, so its depth changes by that edge's shift.", "The level (−1/−2) isn't settled: at a charge of −1, no state was found that holds its hole, but with a calculated band mass of 0.76 free-electron masses that would be bound too tightly for a hydrogen-like model. It isn't known whether the defect can turn positive.", "At a charge of −2, its 4 nearest S (at first 2.32 to 2.37 Å away) move about 0.05 Å inwards.", "At a charge of 0 it or the atoms near it can rearrange, but the best such structure that was found misses being stable by 0.52 eV where it comes nearest: one S atom nearby moves 1.0 Å towards the site, and then has 1 S at 2.10 Å and 1 Zn at 2.40 Å, while one other S atom moves 0.8 Å.", "These energies put the crystal 32 meV per atom above its competing phases of other formulas, so it is taken as level with them, which narrows the chemical potentials' range or fixes them.", "These further numbers aren't settled. With a calculated band mass of 0.76 free-electron masses, a hydrogen-like model would bind the hole at a charge of −1 by roughly 0.28 eV, though it doesn't hold for so tight an orbit.", "With the Fermi level at the conduction-band bottom, Cu on Zn's site and a distant vacancy of Cu together cost 0.8 eV less, so there this vacancy may turn into such a pair. Whether a charge more positive than −1 is stable isn't known, since that turns on an energy that this method can't give.", "These numbers aren't settled, and are only for information. With the Fermi level at the valence-band top, the formation energy came out at 3.64 eV at a charge of +2, 1.19 eV or less at 0 and 1.26 eV or less at −1. A bound isn't a run's energy, but that of the next charge with a weakly bound carrier added.", "With the Fermi level less than 0.88 eV below the conduction-band bottom its energy is below zero, so it would form until it had pushed the Fermi level back."]}, "run_times": {"this_property": ["Our DFT code, r²SCAN single point (25 atoms, 3×3×3 k-mesh): 21 s on 4 vCPUs (AMD EPYC).", "Our DFT code, HSE06 single point with band energies (25 atoms, 28 k-points, bands at 2 k-points): 4.5 min on 16 vCPUs (AMD EPYC).", "Our DFT code, r²SCAN single point with band energies (25 atoms, 54 k-points, bands at 4 k-points): 17 s on 16 vCPUs (AMD EPYC).", "Our DFT code, r²SCAN DFPT Γ-point phonons, permittivity and Born charges with their ground state (25 atoms, 4×4×4 k-mesh, further k-points of its own for the field's response): 6.5 min on 16 vCPUs (AMD EPYC).", "pydefect, finite-size charge corrections, 18 runs: 2 to 3 s each on 4 vCPUs (AMD EPYC), summing to 48 s.", "Its runs, timed or not, include those on the perfect crystal, and any on an element, but not those behind its hull of competing phases."]}}